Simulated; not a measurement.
{"property": "formation energy and charge levels of a defect in a 2D semiconductor or insulator", "host": "monolayer MoTe₂ (2H)", "formula": "MoTe2", "defect": "Mo on a site of Te beside a vacancy on a site of Te in the same plane of atoms", "symbol": "Mo_Te–v_Te", "series": ["Atoms on a site of Te, beside a vacancy on a site of Te in the same plane of atoms, in monolayer MoTe₂, with what is put in changing", "Monolayers with Mo on the site of an anion beside a vacancy on the site of an anion in the same plane of atoms, with the host changing"], "method": "Plane-wave PAW DFT in our DFT code, on a free-standing monolayer that repeats only in its plane, with no symmetry and no vibrations. r²SCAN+rVV10 made 116 rough relaxations in a cell of 36 sites at one k-point, from different sites, remade bonds, random moves and net spins, and from the lowest neutral shapes among 120 relaxations in the learned potential PET-MAD and in another. r²SCAN+rVV10 relaxed the lowest few at each charge in the main cell of 108 sites at Γ, and HSE06, which has no dispersion here, relaxed the lowest few of those, and each charge's shape at the next. r²SCAN+rVV10 also tried HSE06's lowest. rev-vdW-DF2 relaxed only r²SCAN+rVV10's lowest, or failing that HSE06's. Each of these three functionals has its own lattice, which is held. Forces were brought under 0.025 eV/Å. The charges from −2 to +2 were tried. The screened hybrid is a single point on HSE06's structure. It is r²SCAN with a share of exact exchange that follows the sheet's calculated screening, from 5% at short range to 100% at long range. Spin–orbit coupling is only in the values that name it, which are single points with any moment along the normal. Each listed charge's lowest state in the main cell was tested by our DFT code's search for lower electronic states. A charged cell is corrected to a lone defect by our own form of the dielectric-slab correction (after Komsa and others, Phys. Rev. X 4, 031044), with r²SCAN+rVV10's static polarisabilities and the far atoms' potentials.", "lab_check_and_known_error": "This kind missed its lab check for levels, sites and ionisation energies, and passed it for the type of doping. The levels were measured by tunnelling in Mo and W dichalcogenides on substrates, while these sheets are free, and are themselves uncertain by 0.1 to 0.35 eV. With spin–orbit shifts added, HSE06's one-electron levels missed 21 measured depths by 0.30 eV on average (14% of the gap, against a mark of 10%), mostly by being shallower, and ordered 87% of clearly different pairs rightly. Its charge transition levels missed 12 by 0.29 eV (15%), the screened hybrid's by 0.27 (14%), and both ordered only 55% rightly. HSE06 had the measured type of doping in 24 of 26 cases, and the site, shape or spin in 10 of 14, some of them measured on thicker crystals, and two hosts' ionisation energies missed by 3% on average. Before doubtful measurements were set aside those were 25 of 29, 10 of 15 and, for three hosts, 6%. No formation energy was checked against a measurement. In r²SCAN+rVV10, and mostly in Mo and W dichalcogenides, a cell about twice as large moved formation energies and levels by 0.02 eV on average (under 1% of the mean energy or gap), though a shallow carrier's can move by 0.2. In that functional VASP repeated 49 formation energies to 0.02 eV on average (0.7% of their mean size), and 99 levels to under 0.01 eV (0.3% of the gap). In 59 cases from across this kind, a search with three times the starts found an HSE06 state that was over 0.1 eV lower (4% of a typical gap) at 10 of 195 charges, by up to 0.85 eV, though at none in a Mo or W dichalcogenide.", "definitions": "A defect counts as named while its guests stay near their sites and no other atom leaves its own by most of a bond. Other defects of the same atoms, such as swaps, weren't searched in full. Charge transition levels are thermodynamic, between the lowest shapes and spins found at each charge, and include the weakly screened energy of charging a sheet in vacuum. Of the band gaps, only the screened hybrid's and G₀W₀'s have that energy too, so a level just beyond another method's edge (a negative depth) can be inside a free sheet's gap. The screened hybrid's depths can be a few tenths of an eV too large, as its gap is mostly wider than G₀W₀'s and lacks spin–orbit coupling. A substrate or a dielectric would narrow the gap, and make donors and acceptors shallower. A carrier spreads over the cell if its mean weight on the outer half of the atoms is over 60% of that on all. A charge that is only such a carrier isn't counted, and a method that doesn't hold a charge has no value for its levels. A defect that is positive at mid-gap acts as a donor, and one that is negative as an acceptor, while a neutral one may still be a deep trap. There two charges are given where a level lies within 0.1 eV, and a neutral defect's spread carrier counts as given up. The screening length is 2π times the in-plane polarisability. One-electron levels are Kohn–Sham eigenvalues above that method's valence band, aligned by the far atoms with no charge correction. They're among the ten bands on either side of the last filled one, less those that spread over the cell. Without spin or spin–orbit coupling each holds two electrons. HSE06's solid reservoirs have r²SCAN+rVV10's cells, which are scaled to its own minimum unless they hold layers, chains or molecules. In a limit that is rich in one of the host's elements, the monolayer sets the other's, and no further compound is considered. A method in which the monolayer is unstable against its elements has no such limits. Heights count from the bent sheet, and nearest atoms are in Å from the defect's middle, with z along the normal. Moments are Hirshfeld's. A small v is a vacancy.", "notes": ["In HSE06 and r²SCAN+rVV10 neutral Mo_Te–v_Te is metastable, since the same atoms are lower as another defect, which is described at the end. No barrier between them was calculated, and no other neutral value is of that form.", "Mo_Te–v_Te(+2) has another spin within 0.05 eV in HSE06, so its spin is undecided.", "Mo_Te–v_Te(+2) has opposed moments in HSE06, which favours them, so it may be a broken-symmetry stand-in for the true spin state. Its largest moment is 0.9 μB there, and 0.0 in r²SCAN+rVV10.", "Mo_Te–v_Te(0) has another spin within 0.05 eV in HSE06, so its spin is undecided.", "Mo_Te–v_Te(0) has opposed moments in HSE06, which favours them, so it may be a broken-symmetry stand-in for the true spin state. Its largest moment is 1.2 μB there, and 0.9 in r²SCAN+rVV10.", "Mo_Te–v_Te(-1) has another spin within 0.05 eV in HSE06, so its spin is undecided.", "Mo_Te–v_Te(-1) has opposed moments in HSE06, which favours them, so it may be a broken-symmetry stand-in for the true spin state. Its largest moment is 1.1 μB there, and 0.9 in r²SCAN+rVV10.", "Mo_Te–v_Te(-2) has another spin within 0.05 eV in HSE06, so its spin is undecided.", "Mo_Te–v_Te(-2) has opposed moments in HSE06, which favours them, so it may be a broken-symmetry stand-in for the true spin state. Its largest moment is 1.5 μB there, and 1.0 in r²SCAN+rVV10.", "In the screened hybrid the charge -2 isn't listed as stable, since it's the lowest only at Fermi levels where the perfect sheet itself traps carriers, or within 0.05 eV of those."], "host_values": {"lattice_constants_Å": {"HSE06": [3.512], "r²SCAN+rVV10": [3.54], "rev-vdW-DF2": [3.538]}, "bonds_in_HSE06_Å": {"Mo–Te": [2.7]}, "band_gap_eV": {"HSE06": 1.57, "screened hybrid": 1.9, "r²SCAN+rVV10": 1.17, "rev-vdW-DF2": 1.11, "r²SCAN+rVV10 with spin–orbit coupling": 1.04, "G₀W₀ from r²SCAN, on HSE06's structure": 1.67}, "valence_band_from_the_vacuum_eV": {"HSE06": -5.22, "screened hybrid": -5.4, "r²SCAN+rVV10": -5.08, "rev-vdW-DF2": -5.08, "r²SCAN+rVV10 with spin–orbit coupling": -4.95}, "static_screening_length_in_r²SCAN+rVV10_Å": 67.6, "carriers_trapped_by_the_perfect_sheet": {"about": "In the same cells and methods, the sheet with no defect was searched for a pair of holes or of electrons that traps itself, from joined atoms and broken bonds, and in HSE06 for a single carrier, from a few distortions. A positive depth means that they are lower trapped than in the band, and a negative one that the state is metastable. No barrier to trapping was calculated, and none of this was checked against a measurement.", "states": [{"carriers": "an electron", "structure_in_HSE06": "No bond is made or broken. The largest moment is 0.78 μB, on Mo.", "transition": "(0/-1)", "below_the_conduction_band_eV": {"HSE06": -0.06, "screened hybrid": 0.02}}, {"carriers": "two electrons", "structure_in_HSE06": "No bond is made or broken. The largest moment is 0.80 μB, on Mo.", "transition": "(0/-2)", "below_the_conduction_band_eV": {"HSE06": -0.33, "screened hybrid": -0.24}}]}, "formation_energy_eV_per_formula_unit": {"HSE06": -1.0, "r²SCAN+rVV10": -0.66, "rev-vdW-DF2": -0.53}}, "formation_energy_when_neutral_eV": {"caution": "Some of these results are doubtful; see the notes after them.", "from bcc Mo and solid Te (P3_121)": {"HSE06": 6.14, "r²SCAN+rVV10": 6.17, "rev-vdW-DF2": 6.0}, "Mo-rich": {"HSE06": 5.14, "r²SCAN+rVV10": 5.5, "rev-vdW-DF2": 5.47}, "Te-rich": {"HSE06": 7.14, "r²SCAN+rVV10": 6.83, "rev-vdW-DF2": 6.54}, "notes_on_the_results": {"caution": ["At the charge 0 the same atoms were 0.1 eV lower as another defect, in HSE06, which isn't counted."]}}, "energy_to_part_it_into_its_two_neutral_defects_eV": {"HSE06": 0.56, "r²SCAN+rVV10": 0.52, "rev-vdW-DF2": 0.34}, "charge_with_the_Fermi_level_at_mid_gap": {"HSE06": "0 or -1", "screened hybrid": "0", "r²SCAN+rVV10": "0", "rev-vdW-DF2": "0"}, "charges_stable_within_the_gap": {"HSE06": [1, 0, -1], "screened hybrid": [1, 0, -1]}, "charge_transition_levels": [{"transition": "(+2/+1)", "from_the_vacuum_eV": {"HSE06": -5.59, "screened hybrid": -5.54, "r²SCAN+rVV10": -5.58, "rev-vdW-DF2": -5.51, "r²SCAN+rVV10 with spin–orbit coupling": -5.55}, "above_the_valence_band_eV": {"HSE06": -0.38, "screened hybrid": -0.14, "r²SCAN+rVV10": -0.5, "rev-vdW-DF2": -0.43, "r²SCAN+rVV10 with spin–orbit coupling": -0.6}, "below_the_conduction_band_eV": {"HSE06": 1.95, "screened hybrid": 2.04, "r²SCAN+rVV10": 1.67, "rev-vdW-DF2": 1.54, "r²SCAN+rVV10 with spin–orbit coupling": 1.64}}, {"transition": "(+1/0)", "caution": "Some of these results are doubtful; see the notes after them.", "from_the_vacuum_eV": {"HSE06": -5.02, "screened hybrid": -4.96, "r²SCAN+rVV10": -4.99, "rev-vdW-DF2": -4.94, "r²SCAN+rVV10 with spin–orbit coupling": -4.96}, "above_the_valence_band_eV": {"HSE06": 0.2, "screened hybrid": 0.44, "r²SCAN+rVV10": 0.09, "rev-vdW-DF2": 0.14, "r²SCAN+rVV10 with spin–orbit coupling": -0.01}, "below_the_conduction_band_eV": {"HSE06": 1.37, "screened hybrid": 1.47, "r²SCAN+rVV10": 1.08, "rev-vdW-DF2": 0.97, "r²SCAN+rVV10 with spin–orbit coupling": 1.05}, "notes_on_the_results": {"caution": ["At the charge 0 the same atoms were 0.1 eV lower as another defect, in HSE06, which isn't counted."]}}, {"transition": "(0/-1)", "caution": "Some of these results are doubtful; see the notes after them.", "from_the_vacuum_eV": {"HSE06": -4.36, "screened hybrid": -4.33, "r²SCAN+rVV10": -4.34, "rev-vdW-DF2": -4.29, "r²SCAN+rVV10 with spin–orbit coupling": -4.32}, "above_the_valence_band_eV": {"HSE06": 0.86, "screened hybrid": 1.07, "r²SCAN+rVV10": 0.73, "rev-vdW-DF2": 0.79, "r²SCAN+rVV10 with spin–orbit coupling": 0.62}, "below_the_conduction_band_eV": {"HSE06": 0.71, "screened hybrid": 0.84, "r²SCAN+rVV10": 0.44, "rev-vdW-DF2": 0.32, "r²SCAN+rVV10 with spin–orbit coupling": 0.42}, "notes_on_the_results": {"caution": ["At the charge 0 the same atoms were 0.1 eV lower as another defect, in HSE06, which isn't counted."]}}, {"transition": "(-1/-2)", "from_the_vacuum_eV": {"HSE06": -3.55, "screened hybrid": -3.5, "r²SCAN+rVV10": -3.55, "rev-vdW-DF2": -3.65, "r²SCAN+rVV10 with spin–orbit coupling": -3.54}, "above_the_valence_band_eV": {"HSE06": 1.67, "screened hybrid": 1.9, "r²SCAN+rVV10": 1.52, "rev-vdW-DF2": 1.43, "r²SCAN+rVV10 with spin–orbit coupling": 1.41}, "below_the_conduction_band_eV": {"HSE06": -0.1, "screened hybrid": 0.0, "r²SCAN+rVV10": -0.35, "rev-vdW-DF2": -0.32, "r²SCAN+rVV10 with spin–orbit coupling": -0.37}, "notes_on_the_results": {"caution": ["In HSE06 and the screened hybrid the perfect sheet's own level for trapped electrons is deeper than this one or within 0.2 eV of it, so in this step the defect holds them little better, if at all."]}}], "agreement_of_the_methods": "HSE06, r²SCAN+rVV10 and rev-vdW-DF2 agree on the sign of the formation energy from the elements, and span 0.17 eV, or 3% of the largest. HSE06, screened hybrid, r²SCAN+rVV10 and rev-vdW-DF2 agree on its charge at mid-gap, though a level lies close to there. From the vacuum, the 4 functionals' (+2/+1) levels span 0.08 eV, or 5% of HSE06's gap. From the vacuum, the 4 functionals' (+1/0) levels span 0.08 eV, or 5% of HSE06's gap. From the vacuum, the 4 functionals' (0/-1) levels span 0.07 eV, or 4% of HSE06's gap. From the vacuum, the 4 functionals' (-1/-2) levels span 0.15 eV, or 10% of HSE06's gap.", "states": [{"charge": 2, "method": "HSE06", "net_spin_μB": 0, "structure": "One Te lies 0.19 Å beyond the sheet's outer plane of atoms, in a hollow, with 4 Mo at 2.75, 2.77, 2.79 and 2.82 Å. One Mo lies 0.63 Å inwards and 0.82 Å sideways from a site of Te, with 4 Mo at 2.47, 2.56, 3.03 and 3.38 Å and 4 Te at 2.73, 2.79, 2.82 and 2.87 Å. A site of Te is empty, and around it Mo–Mo is 2.85, 3.01 and 3.20 Å, against 3.51 Å in the perfect sheet. A site of Te is empty, and around it Mo–Mo is 3.32, 3.38 and 3.68 Å, against 3.51 Å in the perfect sheet. Of the host's atoms, these have drawn together: Mo–Mo from 3.51 to 2.85 Å, Mo–Mo from 3.51 to 3.01 Å and Mo–Mo from 3.51 to 3.13 Å. The sheet bends by 0.2 Å across the cell.", "largest_moments_μB": ["Mo 0.93", "Mo -0.55", "Mo 0.16", "Mo -0.13", "Mo 0.12", "Mo 0.11", "Mo -0.10"], "Bader_charges_e": ["Te -0.44", "Mo +0.48"], "one_electron_levels_in_the_gap_eV": {"HSE06": ["0.58: up, empty, 70% on Mo, 30% on Te", "0.82: up, empty, 66% on Mo, 34% on Te", "0.89: up, empty, 72% on Mo, 28% on Te", "1.09: up, empty, 70% on Mo, 30% on Te", "1.26: up, empty, 74% on Mo, 26% on Te", "1.49: up, empty, 73% on Mo, 27% on Te", "0.02: down, filled, 73% on Mo, 27% on Te", "0.82: down, empty, 71% on Mo, 29% on Te", "0.88: down, empty, 73% on Mo, 27% on Te", "1.06: down, empty, 69% on Mo, 31% on Te", "1.17: down, empty, 72% on Mo, 28% on Te", "1.25: down, empty, 69% on Mo, 31% on Te", "1.52: down, empty, 72% on Mo, 28% on Te"], "r²SCAN+rVV10 with spin–orbit coupling": ["0.27 (×2): empty", "0.43 (×2): empty", "0.49 (×2): empty", "0.63 (×2): empty", "0.77 (×2): empty", "0.99 (×2): empty"]}, "charge_correction_eV": 2.55, "nearest_atoms": ["Te 0.16 0.22 1.84", "Mo -0.53 -2.37 1.05", "Mo 0.20 -4.36 -0.22", "Mo -1.61 -0.45 -0.26", "Mo 1.81 -0.83 -0.12", "Te -3.14 -1.87 1.66", "Mo -0.04 1.93 -0.31", "Mo 3.64 2.02 -0.14", "Te 0.06 -2.03 -1.69", "Mo -3.23 2.09 -0.25", "Te -1.52 -4.93 1.85", "Te 3.47 -1.87 1.72", "Te 0.16 3.87 1.58", "Te -4.91 1.13 1.65", "Te 5.30 1.06 1.76", "Mo -3.25 -4.06 -0.04", "Te -3.25 4.01 1.67", "Te 3.63 4.02 1.71", "Te 1.90 -5.00 1.77", "Te 1.87 1.09 -1.99", "Te -3.28 -1.97 -1.86", "Te -1.65 1.23 -2.30"], "next_states_found": [{"higher_by_eV": {"HSE06": 0.03}, "net_spin_μB": 2, "structure": "One Te lies 0.21 Å beyond the sheet's outer plane of atoms, in a hollow, with 4 Mo at 2.74 (×2), 2.80 and 2.83 Å. One Mo lies 0.64 Å inwards and 0.82 Å sideways from a site of Te, with 4 Mo at 2.47, 2.55, 2.94 and 3.38 Å and 4 Te at 2.73, 2.80, 2.84 and 2.88 Å. A site of Te is empty, and around it Mo–Mo is 2.85, 3.02 and 3.21 Å, against 3.51 Å in the perfect sheet. A site of Te is empty, and around it Mo–Mo is 3.29, 3.55 and 3.71 Å, against 3.51 Å in the perfect sheet. Of the host's atoms, these have drawn together: Mo–Mo from 3.51 to 2.85 Å, Mo–Mo from 3.51 to 3.02 Å and Mo–Mo from 3.51 to 3.15 Å. The sheet bends by 0.2 Å across the cell."}, {"higher_by_eV": {"HSE06": 0.04}, "net_spin_μB": 0, "structure": "One Mo lies 0.25 Å inwards and 0.25 Å sideways from a site of Te, with 3 Mo at 2.44, 2.48 and 2.51 Å and 4 Te at 2.97, 3.02 and 3.45 (×2) Å. A site of Te is empty, and around it Mo–Mo is 3.18, 3.22 and 3.44 Å, against 3.51 Å in the perfect sheet. The two sites are 3.52 Å apart, in one plane of atoms. Of the host's atoms, these have drawn together: Mo–Mo from 3.51 to 3.10 Å and Mo–Mo from 3.51 to 3.12 Å. The sheet bends by 0.2 Å across the cell."}]}, {"charge": 1, "method": "HSE06", "net_spin_μB": 1, "structure": "One Te lies 0.21 Å beyond the sheet's outer plane of atoms, in a hollow, with 4 Mo at 2.73, 2.76 (×2) and 2.85 Å. One Mo lies 0.62 Å inwards and 0.79 Å sideways from a site of Te, with 4 Mo at 2.47, 2.51, 2.86 and 3.41 Å and 4 Te at 2.72, 2.77, 2.89 and 2.92 Å. A site of Te is empty, and around it Mo–Mo is 2.88, 3.04 and 3.20 Å, against 3.51 Å in the perfect sheet. A site of Te is empty, and around it Mo–Mo is 3.36, 3.60 and 3.68 Å, against 3.51 Å in the perfect sheet. Of the host's atoms, these have drawn together: Mo–Mo from 3.51 to 2.88 Å and Mo–Mo from 3.51 to 3.04 Å. The sheet bends by 0.2 Å across the cell.", "largest_moments_μB": ["Mo 1.18", "Mo -0.14", "Mo 0.07", "Mo -0.07", "Mo -0.06", "Mo -0.06", "Mo 0.05"], "Bader_charges_e": ["Te -0.45", "Mo +0.46"], "one_electron_levels_in_the_gap_eV": {"HSE06": ["0.11: up, filled, 69% on Mo, 31% on Te", "0.81: up, empty, 68% on Mo, 32% on Te", "1.01: up, empty, 72% on Mo, 28% on Te", "1.12: up, empty, 72% on Mo, 28% on Te", "1.25: up, empty, 73% on Mo, 27% on Te", "1.55: up, empty, 77% on Mo, 24% on Te", "0.09: down, filled, 73% on Mo, 27% on Te", "0.80: down, empty, 68% on Mo, 32% on Te", "1.01: down, empty, 72% on Mo, 28% on Te", "1.11: down, empty, 72% on Mo, 27% on Te", "1.23: down, empty, 74% on Mo, 26% on Te", "1.38: down, empty, 70% on Mo, 30% on Te"], "r²SCAN+rVV10 with spin–orbit coupling": ["0.03: filled", "0.39 (×2): empty", "0.51 (×2): empty", "0.65 (×2): empty", "0.77 (×2): empty", "0.86: empty"]}, "charge_correction_eV": 0.66, "nearest_atoms": ["Te 0.16 0.24 1.85", "Mo -0.53 -2.33 1.06", "Mo 0.22 -4.31 -0.20", "Mo -1.60 -0.49 -0.28", "Mo 1.69 -0.97 -0.11", "Te -3.15 -1.88 1.65", "Mo -0.03 1.92 -0.30", "Mo 3.64 2.06 -0.14", "Mo -3.22 2.08 -0.25", "Te 0.02 -2.09 -1.77", "Te -1.52 -4.97 1.82", "Te 3.44 -1.92 1.70", "Te 0.15 3.87 1.58", "Te -4.91 1.11 1.65", "Te 5.30 1.04 1.75", "Te -3.25 4.00 1.67", "Te 3.62 4.01 1.74", "Mo -3.26 -4.06 -0.03", "Te 1.92 -5.05 1.75", "Te 1.88 1.02 -1.92", "Te -3.30 -1.99 -1.87", "Te -1.63 1.22 -2.29"], "next_states_found": [{"higher_by_eV": {"HSE06": 0.06}, "net_spin_μB": 1, "structure": "One Te lies 0.21 Å beyond the sheet's outer plane of atoms, in a hollow, with 4 Mo at 2.72, 2.74, 2.76 and 2.80 Å. One Mo lies 0.59 Å inwards and 0.85 Å sideways from a site of Te, with 4 Mo at 2.47, 2.55, 3.11 and 3.37 Å and 4 Te at 2.72, 2.76, 2.86 and 2.89 Å. A site of Te is empty, and around it Mo–Mo is 2.89, 2.97 and 3.45 Å, against 3.51 Å in the perfect sheet. A site of Te is empty, and around it Mo–Mo is 3.05, 3.41 and 3.56 Å, against 3.51 Å in the perfect sheet. Of the host's atoms, these have drawn together: Mo–Mo from 3.51 to 2.89 Å, Mo–Mo from 3.51 to 2.97 Å and Mo–Mo from 3.51 to 3.05 Å. The sheet bends by 0.2 Å across the cell. Its moments are opposed (a broken-symmetry state), so this isn't a true gap between multiplets."}, {"higher_by_eV": {"HSE06": 0.08}, "net_spin_μB": 1, "structure": "One Mo lies 0.22 Å inwards and 0.29 Å sideways from a site of Te, with 3 Mo at 2.38, 2.49 and 2.59 Å and 4 Te at 2.90, 3.05 and 3.46 (×2) Å. A site of Te is empty, and around it Mo–Mo is 3.23, 3.28 and 3.66 Å, against 3.51 Å in the perfect sheet. The two sites are 3.51 Å apart, in one plane of atoms. Of the host's atoms, these have drawn together: Mo–Mo from 3.51 to 3.07 Å and Mo–Mo from 3.51 to 3.10 Å. The sheet bends by 0.2 Å across the cell. Its moments are opposed (a broken-symmetry state), so this isn't a true gap between multiplets."}]}, {"charge": 0, "method": "HSE06", "net_spin_μB": 0, "structure": "One Te lies 0.21 Å beyond the sheet's outer plane of atoms, in a hollow, with 4 Mo at 2.72, 2.76 (×2) and 2.82 Å. One Mo lies 0.63 Å inwards and 0.80 Å sideways from a site of Te, with 4 Mo at 2.47, 2.49, 2.93 and 3.40 Å and 4 Te at 2.72, 2.76, 2.88 and 2.94 Å. A site of Te is empty, and around it Mo–Mo is 2.87, 3.07 and 3.40 Å, against 3.51 Å in the perfect sheet. A site of Te is empty, and around it Mo–Mo is 3.23, 3.54 and 3.58 Å, against 3.51 Å in the perfect sheet. Of the host's atoms, these have drawn together: Mo–Mo from 3.51 to 2.87 Å and Mo–Mo from 3.51 to 3.07 Å. The sheet bends by 0.2 Å across the cell.", "largest_moments_μB": ["Mo 1.16", "Mo -0.85", "Mo -0.47", "Mo 0.26", "Mo -0.18", "Mo -0.08", "Mo 0.06"], "Bader_charges_e": ["Te -0.47", "Mo +0.47"], "one_electron_levels_in_the_gap_eV": {"HSE06": ["0.03: up, filled, 70% on Mo, 30% on Te", "0.12: up, filled, 73% on Mo, 27% on Te", "1.07: up, empty, 75% on Mo, 25% on Te", "1.20: up, empty, 71% on Mo, 29% on Te", "1.25: up, empty, 71% on Mo, 29% on Te", "1.47: up, empty, 71% on Mo, 29% on Te", "0.08: down, filled, 75% on Mo, 25% on Te", "0.16: down, filled, 70% on Mo, 30% on Te", "0.92: down, empty, 72% on Mo, 28% on Te", "1.15: down, empty, 71% on Mo, 29% on Te", "1.32: down, empty, 77% on Mo, 23% on Te", "1.36: down, empty, 70% on Mo, 30% on Te"], "r²SCAN+rVV10 with spin–orbit coupling": ["0.00: filled", "0.04: filled", "0.11: filled", "0.49: empty", "0.58: empty", "0.63: empty", "0.68: empty", "0.73: empty", "0.85 (×2): empty", "0.99: empty"]}, "nearest_atoms": ["Te 0.18 0.23 1.85", "Mo -0.55 -2.32 1.06", "Mo 0.21 -4.31 -0.18", "Mo -1.58 -0.47 -0.24", "Mo 1.73 -0.90 -0.13", "Te -3.16 -1.88 1.68", "Mo 0.08 1.87 -0.32", "Mo 3.66 2.06 -0.17", "Te 0.03 -2.07 -1.75", "Mo -3.32 2.06 -0.28", "Te -1.52 -4.99 1.83", "Te 3.45 -1.90 1.70", "Te 0.16 3.85 1.56", "Te -4.93 1.11 1.67", "Te 5.31 1.04 1.72", "Te 3.62 3.99 1.73", "Mo -3.26 -4.05 -0.01", "Te -3.27 4.00 1.63", "Te 1.92 -5.05 1.75", "Te 1.92 1.02 -2.00", "Te -3.28 -1.98 -1.84", "Te -1.62 1.23 -2.26"], "next_states_found": [{"higher_by_eV": {"HSE06": 0.02}, "net_spin_μB": 2, "structure": "One Te lies 0.23 Å beyond the sheet's outer plane of atoms, in a hollow, with 4 Mo at 2.72, 2.77 (×2) and 2.84 Å. One Mo lies 0.65 Å inwards and 0.78 Å sideways from a site of Te, with 4 Mo at 2.47 (×2), 2.87 and 3.41 Å and 4 Te at 2.72, 2.77, 2.86 and 2.96 Å. A site of Te is empty, and around it Mo–Mo is 2.85, 3.11 and 3.39 Å, against 3.51 Å in the perfect sheet. A site of Te is empty, and around it Mo–Mo is 3.28, 3.58 and 3.63 Å, against 3.51 Å in the perfect sheet. Of the host's atoms, these have drawn together: Mo–Mo from 3.51 to 2.85 Å and Mo–Mo from 3.51 to 3.11 Å. The sheet bends by 0.2 Å across the cell."}, {"higher_by_eV": {"HSE06": 0.09}, "net_spin_μB": 4, "structure": "One Te lies 0.22 Å beyond the sheet's outer plane of atoms, in a hollow, with 4 Mo at 2.71, 2.75 and 2.80 (×2) Å. One Mo lies 0.60 Å inwards and 0.81 Å sideways from a site of Te, with 4 Mo at 2.44, 2.54, 2.97 and 3.40 Å and 4 Te at 2.75, 2.80, 2.89 and 2.93 Å. A site of Te is empty, and around it Mo–Mo is 2.83, 3.12 and 3.41 Å, against 3.51 Å in the perfect sheet. A site of Te is empty, and around it Mo–Mo is 3.18, 3.54 and 3.64 Å, against 3.51 Å in the perfect sheet. Of the host's atoms, these have drawn together: Mo–Mo from 3.51 to 2.83 Å and Mo–Mo from 3.51 to 3.12 Å. The sheet bends by 0.2 Å across the cell."}]}, {"charge": -1, "method": "HSE06", "net_spin_μB": 1, "structure": "One Te lies 0.22 Å beyond the sheet's outer plane of atoms, in a hollow, with 4 Mo at 2.71, 2.77, 2.79 and 2.83 Å. One Mo lies 0.61 Å inwards and 0.77 Å sideways from a site of Te, with 4 Mo at 2.46, 2.48, 2.85 and 3.42 Å and 4 Te at 2.75, 2.79, 2.94 and 2.97 Å. A site of Te is empty, and around it Mo–Mo is 2.85, 3.16 and 3.37 Å, against 3.51 Å in the perfect sheet. A site of Te is empty, and around it Mo–Mo is 3.29 and 3.62 (×2) Å, against 3.51 Å in the perfect sheet. Of the host's atoms, these have drawn together: Mo–Mo from 3.51 to 2.85 Å and Mo–Mo from 3.51 to 3.16 Å. The sheet bends by 0.2 Å across the cell.", "largest_moments_μB": ["Mo 1.14", "Mo -0.98", "Mo 0.90", "Mo 0.21", "Mo -0.20", "Mo -0.14", "Mo -0.11"], "Bader_charges_e": ["Te -0.49", "Mo +0.43"], "one_electron_levels_in_the_gap_eV": {"HSE06": ["0.07: up, filled, 67% on Mo, 33% on Te", "0.18: up, filled, 71% on Mo, 29% on Te", "0.28: up, filled, 68% on Mo, 32% on Te", "1.18: up, empty, 75% on Mo, 25% on Te", "1.29: up, empty, 73% on Mo, 27% on Te", "1.55: up, empty, 71% on Mo, 28% on Te", "0.16: down, filled, 71% on Mo, 29% on Te", "0.25: down, filled, 72% on Mo, 28% on Te", "1.38: down, empty, 74% on Mo, 26% on Te", "1.42: down, empty, 76% on Mo, 24% on Te", "1.54: down, empty, 73% on Mo, 27% on Te"], "r²SCAN+rVV10 with spin–orbit coupling": ["0.05: filled", "0.10 (×2): filled", "0.19: filled", "0.25: filled", "0.74: empty", "0.80: empty", "0.87: empty", "0.93: empty", "1.01: empty"]}, "charge_correction_eV": 0.63, "nearest_atoms": ["Te 0.18 0.25 1.85", "Mo -0.53 -2.33 1.07", "Mo 0.21 -4.30 -0.20", "Mo -1.54 -0.51 -0.26", "Mo 1.66 -0.97 -0.15", "Mo 0.02 1.88 -0.32", "Te -3.16 -1.87 1.70", "Mo 3.64 2.06 -0.16", "Mo -3.34 2.09 -0.30", "Te -1.53 -4.99 1.82", "Te 0.01 -2.09 -1.84", "Te 3.41 -1.93 1.67", "Te 0.13 3.85 1.55", "Te -4.93 1.11 1.66", "Te 5.29 1.03 1.74", "Te 3.60 3.99 1.74", "Te -3.28 4.00 1.63", "Mo -3.28 -4.05 -0.01", "Te 1.92 -5.06 1.73", "Te 1.89 1.01 -1.96", "Te -3.29 -1.98 -1.84", "Te -1.66 1.22 -2.27"], "next_states_found": [{"higher_by_eV": {"HSE06": 0.0}, "net_spin_μB": 3, "structure": "One Te lies 0.23 Å beyond the sheet's outer plane of atoms, in a hollow, with 4 Mo at 2.71, 2.79 (×2) and 2.84 Å. One Mo lies 0.60 Å inwards and 0.77 Å sideways from a site of Te, with 4 Mo at 2.46, 2.49, 2.84 and 3.43 Å and 4 Te at 2.75, 2.79, 2.94 and 2.96 Å. A site of Te is empty, and around it Mo–Mo is 2.84, 3.13 and 3.37 Å, against 3.51 Å in the perfect sheet. A site of Te is empty, and around it Mo–Mo is 3.29 and 3.65 (×2) Å, against 3.51 Å in the perfect sheet. Of the host's atoms, these have drawn together: Mo–Mo from 3.51 to 2.84 Å and Mo–Mo from 3.51 to 3.13 Å. The sheet bends by 0.2 Å across the cell."}, {"higher_by_eV": {"HSE06": 0.12}, "net_spin_μB": 1, "structure": "One Te lies 0.12 Å beyond the sheet's outer plane of atoms, in a hollow, with 4 Mo at 2.71 (×2), 2.82 and 2.89 Å. One Mo lies 0.64 Å inwards and 0.90 Å sideways from a site of Te, with 4 Mo at 2.52, 2.55 and 3.34 (×2) Å and 4 Te at 2.71 (×2), 2.72 and 2.94 Å. A site of Te is empty, and around it Mo–Mo is 2.87, 2.98 and 3.46 Å, against 3.51 Å in the perfect sheet. A site of Te is empty, and around it Mo–Mo is 3.22, 3.28 and 3.59 Å, against 3.51 Å in the perfect sheet. Of the host's atoms, these have drawn together: Mo–Mo from 3.51 to 2.87 Å and Mo–Mo from 3.51 to 2.98 Å. The sheet bends by 0.2 Å across the cell. Its moments are opposed (a broken-symmetry state), so this isn't a true gap between multiplets."}]}, {"charge": -2, "method": "HSE06", "net_spin_μB": 2, "structure": "One Te lies 0.21 Å beyond the sheet's outer plane of atoms, in a hollow, with 4 Mo at 2.74 (×2), 2.80 and 2.86 Å. One Mo lies 0.58 Å inwards and 0.78 Å sideways from a site of Te, with 4 Mo at 2.46, 2.50, 2.91 and 3.42 Å and 4 Te at 2.73, 2.80, 2.95 and 2.99 Å. A site of Te is empty, and around it Mo–Mo is 2.81, 3.18 and 3.32 Å, against 3.51 Å in the perfect sheet. A site of Te is empty, and around it Mo–Mo is 3.37, 3.61 and 3.67 Å, against 3.51 Å in the perfect sheet. Of the host's atoms, these have drawn together: Mo–Mo from 3.51 to 2.81 Å. The sheet bends by 0.2 Å across the cell.", "largest_moments_μB": ["Mo 1.51", "Mo 1.20", "Mo -1.06", "Mo -0.47", "Mo 0.43", "Mo 0.30", "Mo -0.18"], "Bader_charges_e": ["Te -0.50", "Mo +0.39"], "one_electron_levels_in_the_gap_eV": {"HSE06": ["0.11: up, filled, 68% on Mo, 32% on Te", "0.24: up, filled, 72% on Mo, 28% on Te", "0.38: up, filled, 66% on Mo, 34% on Te", "0.60: up, filled, 73% on Mo, 27% on Te", "1.38: up, empty, 74% on Mo, 26% on Te", "1.57: up, empty, 71% on Mo, 29% on Te", "0.10: down, filled, 72% on Mo, 28% on Te", "0.22: down, filled, 69% on Mo, 31% on Te", "0.33: down, filled, 72% on Mo, 28% on Te", "1.54: down, empty, 78% on Mo, 22% on Te"], "r²SCAN+rVV10 with spin–orbit coupling": ["0.08: filled", "0.19: filled", "0.22: filled", "0.32: filled", "0.44: filled", "0.49: filled", "0.83: empty", "0.91: empty", "0.97: empty"]}, "charge_correction_eV": 2.58, "nearest_atoms": ["Te 0.28 0.24 1.84", "Mo -0.58 -2.31 1.10", "Mo -1.53 -0.49 -0.25", "Mo 0.19 -4.31 -0.20", "Mo 1.69 -0.98 -0.16", "Te -3.20 -1.86 1.72", "Mo -0.05 1.90 -0.33", "Mo 3.61 2.07 -0.16", "Mo -3.37 2.10 -0.32", "Te -1.54 -5.00 1.82", "Te -0.01 -2.10 -1.83", "Te 3.40 -1.96 1.67", "Te 0.10 3.85 1.55", "Te 5.25 1.02 1.73", "Te -4.96 1.11 1.65", "Te 3.57 3.99 1.74", "Mo -3.31 -4.05 0.01", "Te -3.30 4.00 1.62", "Te 1.90 -5.06 1.72", "Te 1.86 1.02 -1.95", "Te -3.29 -1.97 -1.81", "Te -1.70 1.21 -2.30"], "next_states_found": [{"higher_by_eV": {"HSE06": 0.02}, "net_spin_μB": 4, "structure": "One Te lies 0.22 Å beyond the sheet's outer plane of atoms, in a hollow, with 4 Mo at 2.73, 2.75, 2.79 and 2.87 Å. One Mo lies 0.57 Å inwards and 0.80 Å sideways from a site of Te, with 4 Mo at 2.50 (×2), 2.93 and 3.41 Å and 4 Te at 2.73, 2.79, 2.93 and 2.99 Å. A site of Te is empty, and around it Mo–Mo is 2.82, 3.11 and 3.36 Å, against 3.51 Å in the perfect sheet. A site of Te is empty, and around it Mo–Mo is 3.30, 3.61 and 3.66 Å, against 3.51 Å in the perfect sheet. Of the host's atoms, these have drawn together: Mo–Mo from 3.51 to 2.82 Å and Mo–Mo from 3.51 to 3.11 Å. The sheet bends by 0.2 Å across the cell. Its moments are opposed (a broken-symmetry state), so this isn't a true gap between multiplets."}, {"higher_by_eV": {"HSE06": 0.08}, "net_spin_μB": 2, "structure": "One Te lies 0.25 Å beyond the sheet's outer plane of atoms, in a hollow, with 4 Mo at 2.70, 2.78 (×2) and 2.84 Å. One Mo lies 0.61 Å inwards and 0.78 Å sideways from a site of Te, with 4 Mo at 2.48 (×2), 2.89 and 3.43 Å and 4 Te at 2.73, 2.78, 2.93 and 2.95 Å. A site of Te is empty, and around it Mo–Mo is 2.85, 3.05 and 3.46 Å, against 3.51 Å in the perfect sheet. A site of Te is empty, and around it Mo–Mo is 3.15, 3.55 and 3.58 Å, against 3.51 Å in the perfect sheet. Of the host's atoms, these have drawn together: Mo–Mo from 3.51 to 2.85 Å, Mo–Mo from 3.51 to 3.05 Å and Mo–Mo from 3.51 to 3.15 Å. The sheet bends by 0.2 Å across the cell. Its moments are opposed (a broken-symmetry state), so this isn't a true gap between multiplets."}]}], "lowest_neutral_shapes_of_the_search": [{"method": "r²SCAN+rVV10, roughly, in the small cell", "above_the_lowest_eV": 0.0, "net_spin_μB": 2, "structure": "One Te lies 0.28 Å beyond the sheet's outer plane of atoms, in a hollow, with 4 Mo at 2.75, 2.79 (×2) and 2.84 Å. One Mo lies 0.63 Å inwards and 0.87 Å sideways from a site of Te, with 4 Mo at 2.49 (×2), 3.02 and 3.39 Å and 4 Te at 2.74, 2.79, 2.83 and 2.97 Å. A site of Te is empty, and around it Mo–Mo is 2.91, 3.04 and 3.46 Å, against 3.54 Å in the perfect sheet. A site of Te is empty, and around it Mo–Mo is 3.14, 3.61 and 3.66 Å, against 3.54 Å in the perfect sheet. Of the host's atoms, these have drawn together: Mo–Mo from 3.54 to 2.91 Å, Mo–Mo from 3.54 to 3.04 Å and Mo–Mo from 3.54 to 3.14 Å."}, {"method": "r²SCAN+rVV10, roughly, in the small cell", "above_the_lowest_eV": 0.11, "net_spin_μB": 0, "structure": "One Te lies 0.15 Å beyond the sheet's outer plane of atoms, in a hollow, with 4 Mo at 2.73 (×2), 2.78 and 2.89 Å. One Mo lies 0.56 Å inwards and 0.96 Å sideways from a site of Te, with 4 Mo at 2.50, 2.64, 3.34 and 3.59 Å and 4 Te at 2.72 (×3) and 2.93 Å. A site of Te is empty, and around it Mo–Mo is 2.80, 2.99 and 3.48 Å, against 3.54 Å in the perfect sheet. A site of Te is empty, and around it Mo–Mo is 3.01, 3.06 and 3.57 Å, against 3.54 Å in the perfect sheet. Of the host's atoms, these have drawn together: Mo–Mo from 3.54 to 2.80 Å, Mo–Mo from 3.54 to 2.99 Å, Mo–Mo from 3.54 to 3.01 Å and Mo–Mo from 3.54 to 3.06 Å."}, {"method": "r²SCAN+rVV10, roughly, in the small cell", "above_the_lowest_eV": 0.23, "net_spin_μB": 0, "structure": "One Mo lies 0.20 Å inwards and 0.33 Å sideways from a site of Te, with 3 Mo at 2.36, 2.46 and 2.66 Å and 2 Te at 2.91 and 3.15 Å. A site of Te is empty, and around it Mo–Mo is 3.06, 3.47 and 3.72 Å, against 3.54 Å in the perfect sheet. The two sites are 3.54 Å apart, in one plane of atoms. Of the host's atoms, these have drawn together: Mo–Mo from 3.54 to 3.06 Å, Mo–Mo from 3.54 to 3.11 Å, Mo–Mo from 3.54 to 3.12 Å and Mo–Mo from 3.54 to 3.14 Å."}, {"method": "r²SCAN+rVV10, roughly, in the small cell", "above_the_lowest_eV": 0.25, "net_spin_μB": 0, "structure": "One Mo lies 0.34 Å along the normal and 1.35 Å sideways from a site of Mo, with 4 Mo at 2.49, 2.57, 2.84 and 3.17 Å and 6 Te at 2.64, 2.73, 2.82, 3.05, 3.07 and 3.20 Å. One Mo lies 0.96 Å along the normal and 1.17 Å sideways from a site of Mo, with 3 Mo at 2.49, 2.69 and 2.80 Å and 3 Te at 2.75 (×2) and 2.89 Å. A site of Te is empty, and around it Mo–Mo is 3.01 Å, against 3.54 Å in the perfect sheet. A site of Te is empty, and around it Mo–Mo is 3.35 Å, against 3.54 Å in the perfect sheet. Of the host's atoms, these have drawn together: Mo–Mo from 3.54 to 3.01 Å and Mo–Mo from 3.54 to 3.19 Å."}], "the_same_neutral_atoms_as_another_defect": {"lower_by_eV": {"HSE06": 0.13, "r²SCAN+rVV10": 0.19}, "method": "HSE06", "net_spin_μB": 0, "structure": "One Mo lies 0.83 Å inwards and 1.02 Å sideways from a site of Te, with 4 Mo at 2.51, 2.53, 3.03 and 3.08 Å and 4 Te at 2.67, 2.76, 2.97 and 3.04 Å. A site of Te is empty, and around it Mo–Mo is 2.56, 3.14 and 3.47 Å, against 3.51 Å in the perfect sheet. The two sites are 5.02 Å apart. Of the host's atoms, these have drawn together: Mo–Mo from 3.51 to 2.56 Å and Mo–Mo from 3.51 to 3.14 Å (×2)."}, "run_times": ["r²SCAN+rVV10 single point in our DFT code (36 atoms): 14 s on 4 vCPUs (AMD EPYC).", "r²SCAN+rVV10 rough relaxations of the search, up to eight in turn, in our DFT code, 24 runs (35 atoms): 105 to 1,354 s each on 4 vCPUs (AMD EPYC, Intel Xeon).", "relaxations with a learned potential, and not DFT (35 atoms): 9 s on one shared H100.", "relaxations with the learned potential PET-MAD, and not DFT (35 atoms): 152 s on 16 vCPUs (AMD EPYC).", "r²SCAN+rVV10 single point in our DFT code, 7 runs (107 to 108 atoms): 43 to 685 s each on 16 vCPUs (AMD EPYC, Intel Xeon).", "r²SCAN+rVV10 relaxation in our DFT code, 24 runs (107 atoms): 90 to 1,282 s each on 16 vCPUs (AMD EPYC, Intel Xeon).", "HSE06 single point in our DFT code (108 atoms): 14 s on one H100.", "HSE06 relaxation in our DFT code, 9 runs (107 atoms): 294 to 3,372 s each on 16 vCPUs (AMD EPYC, AMD EPYC 9755, Intel Xeon).", "HSE06 relaxation in our DFT code, 14 runs (107 atoms): 12 to 41 s each on one H200.", "r²SCAN+rVV10 search for a lower electronic state in our DFT code, 11 runs (107 atoms): 400 to 3,220 s each on 16 vCPUs (AMD EPYC, AMD EPYC 9755, Intel Xeon).", "HSE06 search for a lower electronic state in our DFT code (107 atoms): 138 s on one H200.", "HSE06 search for a lower electronic state in our DFT code, 3 runs (107 atoms): 1,029 to 2,420 s each on 32 vCPUs (AMD EPYC, Intel Xeon).", "screened hybrid single point in our DFT code (108 atoms): 31 s on one H200.", "screened hybrid single point with a search for a lower electronic state in our DFT code, 5 runs (107 atoms): 4,156 to 7,637 s each on 32 vCPUs (AMD EPYC, Intel Xeon).", "rev-vdW-DF2 single point in our DFT code (108 atoms): 26 s on 16 vCPUs (AMD EPYC).", "rev-vdW-DF2 relaxation with a search for a lower electronic state in our DFT code, 5 runs (107 atoms): 250 to 641 s each on 16 vCPUs (AMD EPYC, Intel Xeon).", "r²SCAN+rVV10 spin–orbit single point in our DFT code (108 atoms): 15 s on one H200.", "r²SCAN+rVV10 spin–orbit single point with a search for a lower electronic state in our DFT code, 5 runs (107 atoms): 288 to 4,095 s each on 32 vCPUs (AMD EPYC, Intel Xeon).", "HSE06 search for a lower electronic state in our DFT code, 4 runs (107 atoms): 2,022 to 5,707 s each on 16 vCPUs (AMD EPYC, AMD EPYC 9755, Intel Xeon).", "HSE06 search for a lower electronic state in our DFT code (107 atoms): 317 s on one H100."]}